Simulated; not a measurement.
{"formula": "Co2Ge3Te3", "space_group": "R-3", "property": "relaxed structure and formation energy", "method": {"name": "r²SCAN", "program": "dft", "known_error": "On compounds other than oxides and halides in our tests, it missed measured formation enthalpies by 0.06 eV per atom and volumes by 1.6% on average. Its competing phases and elements may have used one too. Put on one zero, their energies agreed within 0.13 meV per atom in nine of ten, but about one magnetic run in fifty ended in another state."}, "notes": ["A learned potential took the relaxation's first steps, and DFT finished it. No distortion of lower symmetry was looked for, except any that an order of spins or orbitals brings, so the crystal may be unstable against one.", "The values with spin–orbit coupling rest on a further run, with no atom moved. All the others leave it out.", "The hull is built from a list of measured and predicted phases of these elements, in the same method. Most of those were relaxed by a learned potential and then loosely by DFT, which in a few left the potential's cell as it was.", "In our tests the cohesive energies of 22 transition metals missed by 0.4 eV per atom on average, and a compound carries its elements' errors in proportion.", "A label such as Co1 counts that element's sites, in the structure's order.", "Our list of phases has no other structure of this formula, so none was compared."], "caution": "Some of these results are doubtful; see the notes after them.", "values": {"formation_energy_eV_per_atom": -0.147, "energy_above_hull_meV_per_atom": 0, "cohesive_energy_eV_per_atom": 3.63, "band_gap_eV": 0.71, "gap_is_direct": false, "least_direct_gap_eV": 0.74, "density_g_per_cm3": 7.2, "volume_Å3_per_atom": 20.71, "magnetic_order": "none", "formation_energy_with_spin_orbit_eV_per_atom": -0.141, "band_gap_with_spin_orbit_eV": 0.69, "least_direct_gap_with_spin_orbit_eV": 0.71, "dimensions_of_bonding": 3, "is_polar": false, "nearest_neighbours_Å": {"Co–Ge": 2.33, "Co–Te": 2.51}, "neighbours": {"Co1": "3 Ge at 2.36 Å and 3 Te at 2.51 Å", "Co2": "3 Ge (1 at 2.33, 1 at 2.34 and 1 at 2.35 Å) and 3 Te (1 at 2.52, 1 at 2.53 and 1 at 2.55 Å)", "Ge1": "2 Co at 2.33 and 2.36 Å (133° apart) and 3 Te (1 at 2.75, 1 at 2.93 and 1 at 3.20 Å) [GeTe₃, with angles of 83, 87 and 152°; 2 more Te at 3.44 to 3.46 Å]", "Ge2": "2 Co at 2.34 and 2.35 Å (133° apart) and 3 Te (1 at 2.75, 1 at 2.93 and 1 at 3.22 Å) [GeTe₃, with angles of 82, 88 and 154°; 2 more Te at 3.44 to 3.48 Å]", "Te1": "2 Co at 2.51 and 2.55 Å and 3 Ge (1 at 2.75, 1 at 2.93 and 1 at 3.20 Å)", "Te2": "2 Co at 2.52 and 2.53 Å and 3 Ge (1 at 2.75, 1 at 2.93 and 1 at 3.22 Å)"}, "shortest_distances_of_other_pairs_Å": {"Ge–Ge": 3.27}, "lowest_mixture_of_other_formulas": [{"formula": "CoTe2", "space_group": "Pnnm", "share_of_atoms": 0.375, "formation_energy_eV_per_atom": -0.167, "structure_is_from": "the Materials Project"}, {"formula": "CoGeTe", "space_group": "Pbca", "share_of_atoms": 0.375, "formation_energy_eV_per_atom": -0.121, "structure_is_from": "the Materials Project"}, {"formula": "Ge", "share_of_atoms": 0.25}], "energy_above_that_mixture_meV_per_atom": -39}, "measured": ["Measured: band gap 0.77 eV (n-type)."], "structure": {"cell": {"a": 12.328, "c": 15.104}, "sites": [["Co", "6c", 0, 0, 0.2444], ["Co", "18f", 0.0013, 0.499, 0.2472], ["Ge", "18f", 0.0052, 0.8407, 0.1609], ["Ge", "18f", 0.0509, 0.782, 0.4488], ["Te", "18f", 0.018, 0.1791, 0.3344], ["Te", "18f", 0.0545, 0.601, 0.6014]], "relaxed_in": "r²SCAN", "before_relaxation": {"source": "a calculated one from the Materials Project", "space_group": "R-3", "cell": {"a": 12.318, "c": 15.089}, "sites": [["Co", "6c", 0, 0, 0.2448], ["Co", "18f", 0.0013, 0.4994, 0.2473], ["Ge", "18f", 0.0055, 0.8411, 0.1609], ["Ge", "18f", 0.0505, 0.7818, 0.4489], ["Te", "18f", 0.0184, 0.1792, 0.3345], ["Te", "18f", 0.0544, 0.6006, 0.6014]]}}, "notes_on_the_results": {"notes": ["Through its 3 Te, each Co shares corners with 3 Co (Co–Te–Co 122°) and 9 Ge. Through its 3 Te, each Ge shares an edge with 1 Ge, and corners with 6 Co and 4 Ge (Ge–Te–Ge 64 to 98°).", "The formation energy is relative to ferromagnetic fcc Co (lower in r²SCAN than its usual form), diamond Ge and trigonal Te.", "The relaxed crystal is itself among the listed phases, one from the Materials Project, and the Materials Project or the COD lists a sample in its space group.", "No moments survive from a start with parallel spins.", "The band gap is indirect, from Γ to a point near k = (0.36, −0.19, 0.58). The least direct gap lies at Γ. Here k is in the reciprocal axes of the conventional cell.", "Without spin–orbit coupling, a narrow gap in r²SCAN of a compound of Sb, Te, Hg or Tl can be too wide as well as too narrow."]}, "run_times": {"relaxation_and_ground_state": ["The learned potential PET-OMat, first guess at the structure, which DFT may not use (32 atoms): 8 s on 4 vCPUs (Intel Xeon).", "r²SCAN single point, 3 runs (32 atoms): from 19 s (3×3×3 k-mesh, spin-polarised) to 28 s (128 k-points) on 16 vCPUs (AMD EPYC), summing to 66 s.", "r²SCAN single point (32 atoms, 3×3×3 k-mesh): 35 s on 4 vCPUs (AMD EPYC).", "r²SCAN relaxation (32 atoms, 32 k-points, 5 steps): 23 s on 16 vCPUs (AMD EPYC).", "r²SCAN single point with band energies, 2 runs (32 atoms, 32 k-points): 36 s (bands at 40 k-points) and 38 s (bands at 56 k-points) on 16 vCPUs (AMD EPYC).", "r²SCAN+SOC single point with band energies (32 atoms, 3×3×3 k-mesh, bands at 10 k-points): 52 s on 16 vCPUs (AMD EPYC).", "Together these used 60 vCPU-minutes."]}}